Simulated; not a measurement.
{"property": "capture of carriers at a defect's level", "host": "α-Al₂O₃", "formula": "Al2O3", "space_group": "R-3c", "defect": "C on a site of O next to La on a site of Al", "symbol": "C_O–La_Al", "level": "(+3/+2)", "series": ["Capture at the levels of C_O–La_Al in α-Al₂O₃", "Capture at the (+3/+2) level of C_O in α-Al₂O₃, alone and with a neighbouring defect", "Capture at the (+3/+2) level of La_Al in α-Al₂O₃, alone and with a neighbouring defect"], "method": "Every value is calculated by DFT, and not measured, in our plane-wave PAW DFT code. Each is under its method's name: the screened hybrid HSE06; DD-r²SCAN, which is r²SCAN with a share of 1/ε∞ = 0.322 of unscreened exact exchange; the middle-range hybrid HISS; or plain r²SCAN, whose gap is too narrow. The cell has 190 sites, on r²SCAN's lattice, with one mean-value k-point and smooth cutoffs centred on 510 eV (HSE06 and HISS) and 540 eV (DD-r²SCAN and r²SCAN). Each charge's start came from a search of many sites, shapes and spins in r²SCAN and HSE06, on an earlier build. HSE06 relaxed those starts. To find two states that a downhill path joins, one charge's structure is then given the other charge and relaxed. Each method relaxed both states at those spins, and followed each along the line through the minima, with closed shells kept unpolarised. Lower electronic states were searched for at both minima's structures, and not at the other points. The points take a looser SCF tolerance than the default, which moved a test's energy by under 0.2 meV. Where the carrier leaves its orbital on the defect, the difference of the two curves is extended as a straight line. Levels have Kumagai and Oba's correction (Phys. Rev. B 89, 195205), and count from that method's own band edges. The ions beyond the cell are added, as a second vibration that a point charge displaces, to the relaxation energies, Huang–Rhys factors, light, barriers and cross-sections. Cross-sections follow Alkauskas, Yan and Van de Walle (Phys. Rev. B 90, 075202), on each method's anharmonic curves. All take HSE06's electron–phonon coupling with the bands within 26 meV of the edge, uncorrected for the cell's charge, and a point charge's Sommerfeld factor at HSE06's harmonic mean mass. That analysis is by our own code. There is no spin–orbit coupling, dispersion term, vibrational entropy or narrowing of the gap by vibrations.", "lab_check": {"result": "This kind missed most of the marks that were set before it was compared with measurements. Only its levels passed. The figures are HSE06's, mostly for Si, Ge and GaN, and no gate oxide or silicon nitride was checked.", "levels": "Passed in HSE06 and DD-r²SCAN, and missed in the other two. 55 of 57 were found, and missed by 0.13 eV on average (10% of the gap), and by up to 0.67. DD-r²SCAN's missed by 0.13, HISS's by 0.18 and r²SCAN's by 0.28. Differences within a host missed by 0.14 eV, which is 90% of their mean size, though those over 0.2 eV had the right sign in 93% of pairs. The only three in oxides (Ga₂O₃ and ZnO) were all about 0.4 eV too shallow (34 to 71% of their depth). HSE06's gaps of GaN and AlN are 8% too narrow, and the other hybrids' 5 to 16% too wide. Oxides' gaps may be further off.", "relaxation_energies": "Missed. 20 were too large by 0.17 eV on average (53% of the measured mean), as an offset and not a factor, and the other hybrids' were larger still. In GaN about 0.07 eV of that comes from how the measured ones are defined. Changes within a host were good to 28%, and those over 0.1 eV had the right sign in 96% of pairs. Ten phonon energies were 37% too low, largely as they leave out the ions beyond the cell.", "light": "Missed. All 16 energies were too low, by 0.45 eV on average (17%; DD-r²SCAN's missed by 12% and HISS's by 11%) and by up to 1.3 in ZnO, though changes over 0.2 eV within a host all had the right sign. Ten widths in GaN were within 11% on average, but their order was unreliable.", "cross_sections": "Missed badly. 30 of 44 got a value. The 16 that release under three times their relaxation energy were off by a median factor of 10, and by up to 10⁵. The other 14 were off by a median factor of about 6,000, and by up to 10¹⁰ or more, nearly all too low, as were all 7 at attractive centres.", "barriers": "Missed. The cross-sections' own had a value for only 11, which missed by 0.02 eV on average, or as much as their size. Of the 16 classical barriers on the curves, 8 were under 0.1 eV, and the rest were 0.12 to 2.3 eV. So a high barrier or a small cross-section here doesn't show that the real capture is slow."}, "known_error": "A random sample, of 69 levels of 25 defects, was repeated in HSE06 in a cell about twice as large, at one k-point. In gaps over 2 eV the levels moved by 0.3% of the gap on average, the relaxation energies by 1.5% of their mean and the barriers by 5% of theirs. In narrower gaps those were 1.3%, 7% and 27%, the last mostly in a few cases. Cross-sections typically moved under twofold, but at worst by over 10⁵ (in Ge). By the later, fuller set of those repeats, about one in nine distances between the minima, and one in seven Huang–Rhys factors, moved by 10% or more. Searching 26 crossings in all coordinates changed their barriers by about 20% of their mean, and lowered 5 by over 0.1 eV. In a small cell, VASP's HSE06 repeated 172 sums of the two relaxation energies to 0.3% of their mean in the wider gaps, and to 0.5% in the narrower. In one more it ended in another electronic state, and was 55% higher. A barrier that rests on an extended curve is rough. Searching 61 defects again, with three times the random moves, found a lower state at 7 of their 183 stable charges (4%).", "definitions": "Q is the mass-weighted distance along the straight line from the higher charge's minimum (x = 0) to the lower's (x = 1). A charge's relaxation energy is its energy at the other's structure above its own minimum. Its phonon energy is from the cell's curvature along Q about that minimum, and its Huang–Rhys factor counts the phonons in its relaxation. A barrier on the curves is the least classical energy at which the two states meet, with the carrier at its band's edge. Tunnelling or a crossing off the line can make a real activation energy far lower, and a repulsive centre's field adds to it. Marcus's is (released − λ)²/4λ, for the mean relaxation energy λ, where the two are within twofold. A capture is inverted if it releases more than the final charge's relaxation energy. Light's energies are vertical ones, between the level and that band's edge. They're given where they lie in the gap and both charges keep the carrier on the defect, and don't show that it glows. A width is at half height, for a Gaussian. It takes one vibration along the line for all those in the cell, and so is narrower than they would give wherever soft and stiff ones both take part. A cross-section is for direct capture by many phonons alone, into one final structure, and is the coefficient over √(3kT/m), with the density-of-states mass. It leaves out capture through excited or hydrogen-like states, other vibrations, Auger capture and light, so a real one can be far larger. The carrier is taken to be in its band, though many oxides trap holes by themselves. A host's atom between the sites, with an empty site beside it, has sometimes just swung aside by about 1 Å, with its bonds whole. A small v is a vacancy.", "notes_with_values_in_HSE06_unless_they_name_another_method": ["Some of these results are doubtful; see the notes after them."], "band_gap_eV": {"HSE06": 8.11, "DD-r²SCAN": 10.15, "HISS": 9.45, "r²SCAN": 7.15}, "level_above_valence_band_eV": {"HSE06": 3.07, "DD-r²SCAN": 4.2, "HISS": 3.72, "r²SCAN": 2.24}, "distance_between_the_minima_u½Å": {"HSE06": 5.62, "DD-r²SCAN": 5.73, "HISS": 5.71, "r²SCAN": 5.66}, "longest_move_of_an_atom_Å": {"HSE06": 0.88, "DD-r²SCAN": 0.9, "HISS": 0.89, "r²SCAN": 0.88}, "part_of_each_relaxation_energy_from_ions_beyond_the_cell_eV": 0.39, "states": [{"charge": 3, "net_spin_μB": 1, "structure_in_HSE06": "One Al lies between the sites, with 6 O at 1.77 to 2.09 Å. One C lies between the sites, with 2 O at 1.36 to 1.41 Å, 1 Al at 1.95 Å and 1 La at 2.53 Å. One La lies 0.67 Å from a 6-fold site of Al, with 9 O at 2.20 to 2.97 Å and 1 C at 2.53 Å. A 6-fold site of Al is empty, 1.58 Å from the Al, 1.53 Å from the C and 2.46 Å from the La. A 4-fold site of O is empty, 3.27 Å from the Al, 1.62 Å from the C and 1.22 Å from the La. The two empty sites are 1.97 Å apart. Of the host's other atoms, these have drawn apart: O–Al from 1.97 to 2.61 Å and Al–O from 1.97 to 2.68 Å.", "relaxation_energy_eV": {"HSE06": 2.37, "DD-r²SCAN": 2.57, "HISS": 2.57, "r²SCAN": 2.24}, "phonon_energy_meV": {"HSE06": 41, "DD-r²SCAN": 42, "HISS": 42, "r²SCAN": 41}, "Huang_Rhys_factor": {"HSE06": 52.0, "DD-r²SCAN": 56.0, "HISS": 56.0, "r²SCAN": 49.0}}, {"charge": 2, "net_spin_μB": 0, "structure_in_HSE06": "One C lies between the sites, with 2 O at 1.45 to 1.53 Å, 2 Al at 1.95 to 1.96 Å and 1 La at 2.50 Å. One La lies 0.63 Å from a 6-fold site of Al, with 9 O at 2.16 to 2.99 Å and 1 C at 2.50 Å. A 4-fold site of O is empty, 1.49 Å from the C and 1.34 Å from the La. Those two atoms are 2.50 Å apart.", "relaxation_energy_eV": {"HSE06": 2.3, "DD-r²SCAN": 2.41, "HISS": 2.41, "r²SCAN": 2.32}, "phonon_energy_meV": {"HSE06": 57, "DD-r²SCAN": 57, "HISS": 58, "r²SCAN": 56}, "Huang_Rhys_factor": {"HSE06": 37.0, "DD-r²SCAN": 39.0, "HISS": 39.0, "r²SCAN": 38.0}}], "electron_capture": {"reaction": "C_O–La_Al(+3) + e⁻ → C_O–La_Al(+2)", "centre": "attractive", "energy_released_eV": {"HSE06": 5.04, "DD-r²SCAN": 5.95, "HISS": 5.72, "r²SCAN": 4.91}, "barrier_on_the_curves_eV": {"HSE06": "over 2.5", "DD-r²SCAN": "over 2.5", "HISS": "over 2.5", "r²SCAN": "over 2.5"}, "Marcus's_barrier_eV": {"HSE06": 0.78, "DD-r²SCAN": 1.2, "HISS": 1.05, "r²SCAN": 0.76}, "emitted_light_eV": {"HSE06": 2.74, "DD-r²SCAN": 3.54, "HISS": 3.32, "r²SCAN": 2.59}, "its_width_at_0_K_eV": {"HSE06": 0.53, "DD-r²SCAN": 0.53, "HISS": 0.53, "r²SCAN": 0.53}, "absorbed_light_that_frees_the_carrier_eV": {"HSE06": 7.42, "DD-r²SCAN": 8.52, "HISS": 8.3, "r²SCAN": 7.15}, "doubts_on_the_cross_section": "An attractive centre often captures much faster through its hydrogen-like states.", "direct_multiphonon_cross_section_at_300_K_cm²": {"HSE06": "under 1e-24", "DD-r²SCAN": "under 1e-24", "HISS": "under 1e-24", "r²SCAN": 1.8e-24}, "in_HSE06": {"coupling_eV_per_u½Å": 0.14, "coupling_taken_at": "C_O–La_Al(+2)", "Sommerfeld_factor_at_300_K": 30.0}}, "hole_capture": {"reaction": "C_O–La_Al(+2) + h⁺ → C_O–La_Al(+3)", "centre": "repulsive", "energy_released_eV": {"HSE06": 3.07, "DD-r²SCAN": 4.2, "HISS": 3.72, "r²SCAN": 2.24}, "barrier_on_the_curves_eV": {"r²SCAN": 0.0}, "Marcus's_barrier_eV": {"HSE06": 0.06, "DD-r²SCAN": 0.29, "HISS": 0.15, "r²SCAN": 0.0}, "emitted_light_eV": {"HSE06": 0.7, "DD-r²SCAN": 1.62, "HISS": 1.15}, "its_width_at_0_K_eV": {"DD-r²SCAN": 0.6, "HISS": 0.61}, "absorbed_light_that_frees_the_carrier_eV": {"HSE06": 5.37, "DD-r²SCAN": 6.61, "HISS": 6.13, "r²SCAN": 4.56}, "doubts_on_the_cross_section": "With the coupling at C_O–La_Al(+2) instead, HSE06 gives 2.1e-23 cm². A point charge overstates the repulsion of so heavy or weakly screened a carrier.", "direct_multiphonon_cross_section_at_300_K_cm²": {"HSE06": 7.3e-21, "DD-r²SCAN": "under 1e-24", "HISS": 1.5e-22, "r²SCAN": 1.7e-19}, "in_HSE06": {"coupling_eV_per_u½Å": 0.017, "coupling_taken_at": "C_O–La_Al(+3)", "Sommerfeld_factor_at_300_K": 5.9e-06, "coefficient_at_300_K_cm³_per_s": 5.8e-14, "cross_section_cm²": {"150 K": 1.7e-22, "450 K": 5e-20}, "its_activation_energy_near_300_K_eV": 0.13}}, "agreement_between_methods": {"the_level_lies": {"in the gap's lower half": "HSE06, DD-r²SCAN, HISS and r²SCAN"}, "the_lower_barrier_on_the_curves_is": {"the hole's": "HSE06, DD-r²SCAN, HISS and r²SCAN"}, "the_electron's_capture_is": {"inverted": "HSE06, DD-r²SCAN, HISS and r²SCAN"}, "the_hole's_capture_is": {"inverted": "HSE06, DD-r²SCAN, HISS and r²SCAN"}, "range_of_λ_among_the_hybrids_as_percent_of_its_mean": 6}, "atoms_in_HSE06": {"orbital_that_takes_the_carrier": "By Löwdin's projections at x = 0.5 and one k-point, which can make like atoms differ, it has 49% on C1 (mostly p), 13% on O2 (mostly p), 11% on O1 (mostly p) and 9% on La1 (mostly d), and 0% on the half of the atoms that is furthest from the defect.", "bonds_and_near_distances_that_change_most_Å_from_+3_to_+2": ["Al1–C1 3.101 → 1.963", "Al1–O6 1.985 → 2.796", "Al1–O8 2.086 → 2.886", "O7–Al1 2.078 → 2.855", "O5–La1 3.286 → 3.557", "O10–La1 3.314 → 3.127"], "columns": "atom | place at x = 0, in Å from the defect's middle | move to x = 1, in Å | moments at x = 0 and 1, in μB | Bader charges likewise", "nearest_atoms": ["C1 | 0.19 0.84 1.08 | -0.06 -0.10 -0.26 | 0.48 0.00 | 0.38 -0.47", "La1 | 0.00 -1.61 0.49 | 0.04 -0.14 0.07 | 0.08 0.00 | 2.11 2.08", "Al1 | 0.18 0.71 -2.02 | -0.02 -0.01 0.88 | 0.01 0.00 | 2.58 2.54", "O1 | -0.41 2.03 0.79 | -0.08 0.02 0.05 | 0.12 0.00 | -1.45 -1.42", "O2 | 1.57 0.72 0.85 | 0.09 0.03 0.07 | 0.14 0.00 | -1.40 -1.38", "O3 | 0.97 -0.77 -1.45 | 0.00 -0.02 -0.02 | 0.00 0.00 | -1.66 -1.68", "O4 | 1.12 2.10 -1.38 | 0.02 0.03 0.01 | 0.00 0.00 | -1.72 -1.73", "O5 | -1.48 0.71 -1.30 | -0.09 0.06 -0.06 | 0.01 0.00 | -1.72 -1.74", "Al2 | 0.12 0.65 3.02 | 0.01 0.01 -0.26 | 0.06 0.00 | 2.54 2.54", "O6 | -0.53 2.00 -3.35 | -0.02 0.13 -0.09 | 0.00 0.00 | -1.74 -1.72", "O7 | -0.66 -0.62 -3.38 | -0.09 -0.08 -0.08 | 0.00 0.00 | -1.73 -1.72", "O8 | 1.72 0.62 -3.42 | 0.12 -0.03 -0.07 | 0.00 0.00 | -1.73 -1.72", "O9 | 2.08 -2.18 0.93 | 0.06 0.02 -0.01 | 0.00 0.00 | -1.62 -1.62", "Al3 | -2.51 -0.70 1.92 | 0.02 0.01 -0.02 | 0.00 0.00 | 2.56 2.56", "O10 | 0.91 -3.56 3.01 | -0.01 0.03 -0.04 | 0.00 0.00 | -1.72 -1.72"]}, "curves_in_HSE06": {"columns": "x | Q in u½Å | the cell's energy in eV above its own minimum, of C_O–La_Al(+3) | of C_O–La_Al(+2). Brackets mark a point that the curve leaves out, as one charge's electrons are changing their state there or before it, and a dash one that wasn't obtained.", "points": ["-0.51 | -2.88 | 2.635 | 5.308", "-0.40 | -2.23 | 1.434 | 3.980", "-0.28 | -1.56 | 0.634 | 3.028", "-0.17 | -0.95 | 0.208 | 2.436", "0.00 | 0.00 | 0.000 | 1.907", "0.12 | 0.70 | 0.084 | 1.686", "0.25 | 1.41 | 0.286 | 1.517", "0.38 | 2.11 | 0.544 | 1.332", "0.50 | 2.81 | 0.809 | 1.091", "0.62 | 3.51 | 1.057 | 0.784", "0.75 | 4.22 | 1.295 | 0.441", "0.88 | 4.92 | 1.570 | 0.138", "1.00 | 5.62 | 1.977 | 0.000", "1.13 | 6.37 | 2.741 | 0.248", "1.20 | 6.75 | 3.358 | 0.634", "1.28 | 7.21 | 4.414 | 1.447", "1.36 | 7.63 | 5.814 | 2.658"]}, "repeats": {"HSE06_in_80_sites_at_one_k_point": {"level_above_valence_band_eV": 2.73, "distance_u½Å": 5.87, "relaxation_energies_eV": [2.22, 2.46], "barriers_eV": {"electron": "over 2.5", "hole": 0.08}, "sum_of_that_cell's_own_two_relaxation_energies_at_those_structures_eV": {"HSE06 in our DFT code": 3.626, "HSE06 in VASP 6.6.1, at 600 eV": 3.638}}}, "host_crystal": {"primitive_cell_Å": ["-4.7596 0.0000 0.0000", "2.3798 -4.1219 0.0000", "-2.3798 1.3740 4.3321"], "supercell_matrix": [[-2, -3, -1], [0, 2, -1], [3, 0, -1]], "nearest_image_Å": 12.7, "means_over_directions_in_r²SCAN": {"optical_permittivity": 3.1, "static_permittivity": 10.1, "mean_longitudinal_optical_phonon_meV": 108}, "masses_of_one_band_and_valley_in_HSE06": {"electron": {"density_of_states": 0.38, "harmonic_mean": 0.38}, "hole": {"density_of_states": 2.1, "harmonic_mean": 0.9}}}, "notes_on_the_results": {"notes_with_values_in_HSE06_unless_they_name_another_method": ["In C_O–La_Al(+3), C has left its site.", "The search for starts, in HSE06 or r²SCAN, met a state well under its own lowest C_O–La_Al(+3), at this charge or another, in which the host had rearranged further or another defect had formed. That state wasn't taken as a start.", "In C_O–La_Al(+2), C has left its site.", "The search for starts, in HSE06 or r²SCAN, met a state a little under its own lowest C_O–La_Al(+2), at this charge or another, in which the host had rearranged further or another defect had formed. That state wasn't taken as a start.", "When the search's C_O–La_Al(+3), which is 1.64 eV above the lowest, was given an electron, it relaxed to a state 0.81 eV above the lowest C_O–La_Al(+2).", "In HSE06, DD-r²SCAN, HISS and r²SCAN the bound on the electron's barrier holds only on this straight line. Two parabolas with the mean relaxation energy would cross at under half that height, so a bent path may be far lower.", "In HSE06, DD-r²SCAN, HISS and r²SCAN an atom moves by over 0.6 Å, so one straight vibration describes the change only roughly."]}, "run_times": ["HSE06 relaxation and search for lower electronic states in our DFT code, 4 runs (190 atoms): 18 to 28 s each on one H100.", "HSE06 in our DFT code: both charges' relaxations, the points of both curves, and the searches for lower electronic states, 2 runs (80 to 190 atoms): 124 to 189 s each on one H100.", "HSE06 relaxation of the perfect supercell, and band edges in the primitive cell, in our DFT code, 2 runs (80 to 190 atoms): 9 to 22 s each on one H200.", "HSE06 electron–phonon couplings with the band edges in our DFT code (190 atoms): 110 s on one H100.", "DD-r²SCAN in our DFT code: both charges' relaxations, the points of both curves, and the searches for lower electronic states (190 atoms): 231 s on one H100.", "DD-r²SCAN relaxation of the perfect supercell, and band edges in the primitive cell, in our DFT code (190 atoms): 14 s on one H200.", "HISS in our DFT code: both charges' relaxations, the points of both curves, and the searches for lower electronic states (190 atoms): 380 s on one H100.", "HISS relaxation of the perfect supercell, and band edges in the primitive cell, in our DFT code (190 atoms): 28 s on one H200.", "r²SCAN in our DFT code: both charges' relaxations, the points of both curves, and the searches for lower electronic states (190 atoms): 870 s on 32 vCPUs (Intel Xeon 6975P-C).", "r²SCAN relaxation of the perfect supercell, and band edges in the primitive cell, in our DFT code (190 atoms): 12 s on 32 vCPUs (AMD EPYC)."]}